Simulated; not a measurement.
{"formula": "Rb5BrCl4", "space_group": "C2/m", "property": "effective masses", "method": {"name": "r²SCAN+rVV10 without spin–orbit coupling or phonons, as the bare bands' conductivity masses, averaged over each edge's carriers at 300 K", "program": "The DFT code and BoltzTraP2 26.3.1", "known_error": "We have no test on bands as narrow as its holes', whose masses depend strongly on the functional, and whose real carriers often hop as small polarons, while in our tests the electrons' masses of 12 semiconductors were 8% off HSE06's."}, "notes": ["A carrier's mass is the harmonic mean over directions.", "The distance to the next band is the least at one k-point, among the states within 0.1 eV of the edge.", "Values are capped at 50 mₑ. A heavier mass is only rough, and the interpolation's noise can make it far too light.", "The remaining notes are on the crystal's structure and ground state.", "The gap of a halide in r²SCAN+rVV10 is typically 25 to 35% too narrow, by our tests."], "values": {"electron_mass_mₑ": 0.42, "electron_density_of_states_mass_mₑ": 0.42, "effective_density_of_conduction_states_at_300_K_per_cm3": 6.8e+18, "conduction_bottom_at": "Γ", "distance_to_the_next_conduction_band_eV": 1.54, "hole_mass_mₑ": 5.0, "hole_masses_by_direction_mₑ": {"along b": 1.8, "along a": 44, "normal to the ab plane": "over 50"}, "hole_density_of_states_mass_mₑ": 6.6, "effective_density_of_valence_states_at_300_K_per_cm3": 4.3e+20, "valence_top_at": "Γ", "distance_to_the_next_valence_band_eV": 0.04}, "structure": {"cell": {"a": 15.492, "b": 4.671, "c": 11.444, "beta": 119.49}, "sites": [["Rb", "2a", 0, 0, 0], ["Rb", "4i", 0.2021, 0, 0.8071], ["Rb", "4i", 0.3947, 0, 0.6042], ["Br", "2c", 0, 0, 0.5], ["Cl", "4i", 0.2019, 0, 0.2966], ["Cl", "4i", 0.4023, 0, 0.1007]], "relaxed_in": "r²SCAN+rVV10", "starting_structure": "a calculated one from the Alexandria database"}, "ground_state": {"method": "r²SCAN+rVV10", "program": "dft", "energy_above_hull_meV_per_atom": 7, "magnetic_order": "none"}, "notes_on_the_results": {"notes": ["Holes, whose edge lies at Γ: 1.75 mₑ along b, 43.6 along a and 280 normal to the ab plane, with a harmonic mean of 5.03. Their density-of-states mass, with all bands and valleys, is 6.64 mₑ. At the edge's own wavevector, the next band lies 0.13 eV lower. Among the states within 0.1 eV of the edge, that vertical distance falls to about 0.04 eV."]}, "run_times": {"this_property": ["r²SCAN+rVV10 single point with band energies, 6 runs (10 atoms, 30 k-points): from 6 s (bands at 178 k-points) to 13 s (bands at 43 k-points) on 16 vCPUs, summing to 56 s.", "BoltzTraP2, band interpolation and Boltzmann transport (10 atoms, 7 bands, 487 irreducible k-points): 15 s on 4 vCPUs (Intel Xeon).", "Together these used 16 vCPU-minutes."]}}